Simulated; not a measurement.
{"formula": "SrLaAl4", "space_group": "F-43m", "property": "plasma frequency and Fermi velocity", "method": {"name": "r²SCAN", "program": "The DFT code and BoltzTraP2 26.3.1", "known_error": "In our tests on 28 metals, its plasma frequencies missed the measured ones by 13% in the median and were mostly too high, most of all in the magnets Fe and FeSn, at 1.7 and 2.6 times the measured."}, "notes": ["BoltzTraP2 interpolated the bands from 72 irreducible k-points. The sums over the Fermi surface are at 300 K, without spin–orbit coupling. The plasma frequency is Drude's, unscreened. All electrons are taken to have one mean free path λ, which isn't calculated. Correlations that make electrons heavier are left out."], "structure": {"cell": {"a": 8.184}, "sites": [["Sr", "4a", 0, 0, 0], ["La", "4c", 0.25, 0.25, 0.25], ["Al", "16e", 0.6245, 0.6245, 0.6245]], "relaxed_in": "r²SCAN", "starting_structure": "a calculated one, made by putting other elements into a structure from the Materials Project or the Crystallography Open Database and relaxing it with the learned potential PET-OMat"}, "values": {"plasma_frequency_eV": 3.9, "rms_fermi_velocity_1e5_m_per_s": 5.15, "resistivity_times_mean_free_path_1e-16_ohm_m2": 17.8}, "ground_state": {"method": "r²SCAN", "program": "dft", "energy_above_hull_meV_per_atom": 19, "magnetic_order": "none"}, "notes_on_the_results": {"notes": ["On their own k-mesh, these sums have 0.50 states per eV and atom at the Fermi level."]}, "run_times": {"this_property": ["r²SCAN single point with band energies, 2 runs (6 atoms, 7×7×7 k-mesh): 7 s (bands at 29 k-points) and 11 s (bands at 72 k-points) on 4 vCPUs (AMD EPYC).", "r²SCAN single point with band energies (6 atoms, 7×7×7 k-mesh, bands at 320 k-points): 8 s on 16 vCPUs (AMD EPYC).", "BoltzTraP2, band interpolation and Boltzmann transport, 2 runs (6 atoms, 4 bands): 6 s (29 irreducible k-points) and 7 s (72 irreducible k-points) on 4 vCPUs (AMD EPYC).", "Together these used 4.2 vCPU-minutes."]}}